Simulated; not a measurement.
{"formula": "K2RhCl2F4", "space_group": "I4/mmm", "property": "magnetic ordering temperature, exchange couplings and magnons", "method": {"name": "r²SCAN fit to collinear orders' energies, with a classical Monte Carlo", "program": "The DFT code and UppASD 6.0.2", "known_error": "On insulators in our tests, it came within a quarter of the measured ordering temperature for 8 of 17, and was mostly too high."}, "notes": ["These values belong to the calculated collinear order, which may well not be the real one, and another order would have others.", "The couplings are from the energies of collinear orders, with the relaxed crystal held. 14 runs were made, in cells of up to 36 atoms. The k-meshes have 32 to 72 points.", "The model leaves out anisotropy, which can hold a collinear order against a small gain.", "The Curie–Weiss temperature is much rougher than an ordering temperature, and can have the wrong sign where couplings compete.", "A coupling's neighbours are the number of such pairs that an atom of its first site has, on average.", "With the same couplings, quantum spins S would have mean-field and Curie–Weiss temperatures (S + 1)/S times as large as these classical ones.", "The remaining notes are on the crystal's structure and ground state.", "r²SCAN can choose the wrong magnetic order, or give one to a crystal that really has none."], "caution": "Some of these results are doubtful; see the notes after them.", "structure": {"cell": {"a": 6.403, "c": 8.502}, "sites": [["K", "4d", 0, 0.5, 0.25], ["Rh", "2a", 0, 0, 0], ["Cl", "4e", 0, 0, 0.2736], ["F", "8h", 0.2108, 0.2108, 0]], "relaxed_in": "r²SCAN", "starting_structure": "a calculated one from the Alexandria database"}, "values": {"curie_temperature_K": null, "mean_field_temperature_K": null, "curie_weiss_temperature_K": -0.91, "model_keeps_the_order": false, "magnon_bandwidth_meV": null, "mean_spins_with_what_they_induce_μB": {"Rh": 1.0}, "chief_couplings": [{"pair": "Rh–Rh", "distance_Å": 6.21, "neighbours": 8, "J_meV": 0.01}, {"pair": "Rh–Rh", "distance_Å": 6.4, "neighbours": 4, "J_meV": -0.08}, {"pair": "Rh–Rh", "distance_Å": 8.5, "neighbours": 2, "J_meV": 0.0}, {"pair": "Rh–Rh", "distance_Å": 9.05, "neighbours": 4, "J_meV": 0.0}]}, "ground_state": {"method": "r²SCAN", "program": "dft", "energy_above_hull_meV_per_atom": 28, "magnetic_order": "ferromagnetic", "kind_of_order_is_decided_in_this_method": false}, "notes_on_the_results": {"notes": ["They are fitted to E = −Σ J e·e over pairs of unit vectors, so a positive J favours parallel spins. There are 4 couplings, out to 9.1 Å, which take in those of longer bonds. The fit misses the energies by 0.00 meV per spin, where those energies span 0.37 meV per spin. One of the orders lies 0.28 meV per spin below the calculated order.", "All of one atom's couplings add up to: Rh −0.24 meV.", "Cooled in UppASD, the model ends in a spiral with a period of about 8.0 Å, 0.28 meV per spin below this order. In that state the Rh–Rh pairs at 6.21 Å that are parallel in this order have a mean cosine of 0.00, and the Rh–Rh pairs at 6.40 Å that are parallel in this order have a mean cosine of −1.00.", "In a classical Monte Carlo (UppASD) the cooled state orders at 0.68 K, against 1.2 K in mean field. Since that state isn't the collinear order that was calculated, neither of its temperatures is given as a value.", "The remaining notes are on the crystal's structure and ground state.", "The magnetic order is undecided, since the lowest states are too close to rank with confidence.", "The gap depends on the order: in r²SCAN and on the same k-points, another state, with opposed spins and no net moment, has a gap that is 0.08 eV wider.", "Without a U, the gap in r²SCAN of a compound with moments on an open d shell can be several times too narrow.", "The ground state leaves out spin–orbit coupling, which is strong on Rh, and can change or remove the moments, and with them the order and any gap."]}, "run_times": {"this_property": ["r²SCAN single point, 12 runs (spin-polarised): from 8 s (18 atoms, 72 k-points) to 26 s (36 atoms, 36 k-points) on 16 vCPUs (Intel Xeon), summing to 3.0 min.", "r²SCAN single point, 2 runs (18 atoms, 64 k-points, spin-polarised): 7 to 18 s each on 4 vCPUs.", "UppASD, classical Heisenberg Monte Carlo temperature scan with the model's ground state (1 spin and 9 couplings per cell, supercells of some thousands of spins): 28 s on 16 vCPUs (AMD EPYC).", "Together these used 56 vCPU-minutes."]}}